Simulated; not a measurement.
{"formula": "SrZr4(PO4)6", "space_group": "R-3", "property": "Seebeck coefficient against doping and temperature", "of": {"carriers": "electrons"}, "method": {"name": "Boltzmann equation at a constant relaxation time, on r²SCAN's bands with spin–orbit coupling", "program": "The DFT code and BoltzTraP2 26.3.1", "known_error": "In our only tests with gaps over 1 eV in r²SCAN, on three oxides and TiCoSb, whose gaps reach 2.2 eV, it fell short of all 14 measured coefficients, typically by a third."}, "notes": ["BoltzTraP2 interpolated the bands from 18 k-points that symmetry leaves distinct, and misses further points near the edges by about 4 meV.", "Each mass is that of one parabolic band with as many electrons and the same conductivity or Seebeck coefficient.", "The values without an axis are for grains of all orientations side by side.", "While one sign of carrier conducts, the coefficient depends on how the relaxation time changes with energy, and not on its length. The second set of values has scattering in proportion to the density of states, which in doped crystals missed measurements by more, nearly always falling short, and sometimes had the wrong sign.", "Doping only moves the Fermi level in the static crystal's bands, which is crude at 10²¹ per cm³. Phonon drag and polarons are left out, and whether the crystal can be so doped or so heated isn't calculated.", "The remaining notes are on the crystal's structure and ground state.", "The gap in r²SCAN is typically 20 to 30% too narrow, by our tests."], "caution": "Some of these results are doubtful; see the notes after them.", "structure": {"cell": {"a": 8.738, "c": 23.458}, "sites": [["Sr", "3a", 0, 0, 0], ["Zr", "6c", 0, 0, 0.1496], ["Zr", "6c", 0, 0, 0.3559], ["P", "18f", 0.0083, 0.2907, 0.7476], ["O", "18f", 0.0025, 0.1822, 0.0881], ["O", "18f", 0.0035, 0.8086, 0.1972], ["O", "18f", 0.0568, 0.2201, 0.4029], ["O", "18f", 0.0652, 0.2187, 0.6975]], "relaxed_in": "r²SCAN", "starting_structure": "a calculated one from the Materials Project"}, "values": {"net_doping_per_cm3": [1e+18, 1e+19, 1e+20, 1e+21], "seebeck_coefficient_microvolt_per_K": {"300 K": [-727, -529, -330, -123], "600 K": [-772, -573, -374, -174], "900 K": [-806, -608, -410, -212]}, "seebeck_coefficient_with_scattering_by_density_of_states_microvolt_per_K": {"300 K": [-731, -533, -334, -134], "600 K": [-783, -584, -386, -187], "900 K": [-814, -616, -418, -219]}, "seebeck_coefficient_by_axis_microvolt_per_K": {"a": {"300 K": [-732, -533, -334, -131], "600 K": [-791, -593, -395, -198], "900 K": [-832, -634, -435, -239]}, "c": {"300 K": [-726, -527, -328, -120], "600 K": [-763, -565, -366, -164], "900 K": [-794, -595, -397, -197]}}, "conductivity_over_relaxation_time_1e18_per_ohm_m_s": {"300 K": [0.0019, 0.019, 0.19, 1.5], "600 K": [0.0011, 0.011, 0.11, 0.93], "900 K": [0.00077, 0.0077, 0.076, 0.69]}, "conductivity_over_relaxation_time_by_axis_1e18_per_ohm_m_s": {"a": {"300 K": [0.00078, 0.0078, 0.076, 0.62], "600 K": [0.00048, 0.0048, 0.048, 0.43], "900 K": [0.00038, 0.0038, 0.038, 0.36]}, "c": {"300 K": [0.0042, 0.042, 0.41, 3.3], "600 K": [0.0023, 0.023, 0.23, 1.9], "900 K": [0.0015, 0.015, 0.15, 1.4]}}, "fermi_level_above_the_conduction_band_bottom_eV": {"300 K": [-0.19, -0.13, -0.07, 0.0], "600 K": [-0.41, -0.29, -0.17, -0.04], "900 K": [-0.64, -0.46, -0.28, -0.09]}, "conductivity_mass_in_electron_masses": {"300 K": [15, 15, 15, 19], "600 K": [26, 26, 26, 30], "900 K": [37, 37, 37, 41]}, "seebeck_mass_in_electron_masses": {"300 K": [6.1, 6.1, 6.0, 4.6], "600 K": [4.3, 4.3, 4.3, 3.8], "900 K": [3.8, 3.8, 3.7, 3.5]}, "highest_power_factor_over_relaxation_time_1e10_W_per_m_K2_s": {"300 K": 3.0, "600 K": 2.9, "900 K": 3.1}, "doping_at_that_power_factor_per_cm3": {"300 K": 4e+20, "600 K": 8e+20, "900 K": 1e+21}, "seebeck_coefficient_at_that_power_factor_microvolt_per_K": {"300 K": -201, "600 K": -198, "900 K": -212}, "gap_of_these_bands_eV": 5.21}, "ground_state": {"method": "r²SCAN", "program": "dft", "energy_above_hull_meV_per_atom": 0, "magnetic_order": "none"}, "notes_on_the_results": {"notes": ["The electrons are so heavy that they may hop rather than move in bands, which the calculation assumes.", "The bands have a gap of 5.21 eV, against a gap of 5.21 eV without spin–orbit coupling.", "Within 0.3 eV of their bottom, the conduction bands have minima at the zone-boundary point k = (0, 0.5, 1) (one valley), at the zone-boundary point k = (0, 0.5, 1) (one valley, 0.08 eV higher), at Γ (one valley, 0.16 eV higher), at Γ (one valley, 0.22 eV higher) and further off at other points. Here k is in the reciprocal axes of the conventional cell. Valleys with a barrier of under 15 meV between them count as one.", "The highest power factor is sought among the dopings of 10¹⁷ to 10²¹ per cm³ that give the coefficient the carriers' own sign, and leave the Fermi level within 0.5 eV of the gap. At 900 K it is still rising at one of those limits."]}, "run_times": {"this_property": ["r²SCAN+SOC single point with band energies, 2 runs (35 atoms, 25 k-points): 28 s (bands at 18 k-points) and 49 s (bands at 36 k-points) on 16 vCPUs (AMD EPYC).", "BoltzTraP2, band interpolation and Boltzmann transport (35 atoms, 30 bands, 18 irreducible k-points): 6 s on 4 vCPUs (AMD EPYC).", "BoltzTraP2, band interpolation and search for valleys (35 atoms, 30 bands, 18 irreducible k-points): 2 s on 4 vCPUs (AMD EPYC).", "Together these used 21 vCPU-minutes."]}}